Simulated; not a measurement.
{"reaction": "[Co(C₁₀H₁₃N₂O₈)(H₂O)]⁻ ⇌ [Co(C₁₀H₁₂N₂O₈)(H₂O)]²⁻ + H⁺", "what": "Loss of a proton from Co(II) with 1 × ethylenediaminetetraacetate, at a net charge of −1", "ligand": {"name": "ethylenediaminetetraacetate", "as_a_neutral_molecule": "C₁₀H₁₆N₂O₈", "SMILES_without_its_movable_protons,_and_with_its_donors_numbered": "[O-:3]C(=[O:7])C[N:1](CC([O-:4])=[O:8])CC[N:2](CC([O-:5])=[O:9])CC([O-:6])=[O:10]"}, "about": "An equilibrium in water at 25 °C and infinite dilution, of the sort that decides what wet etches, cleans and polishes dissolve and keep in solution. A complex here has one central atom, and is given in its lowest form found, with whatever number of bound waters that has. Ions and ligands are crossed to fill series, so many of these species would really precipitate, polymerise or react further, or form too slowly to be seen, and none of that is considered.", "series": ["Loss of a proton from M(II) with 1 × ethylenediaminetetraacetate, at a net charge of −1", "Loss of a proton from Co(II) with 1 × L, at a net charge of −1", "Loss of a proton from Co(II) with n × ethylenediaminetetraacetate, at a net charge of +3 − 4n", "Loss of a proton from Co(II) with 1 × ethylenediaminetetraacetate, at a net charge of q"], "method": {"solvent": "There are two models of the water, both inside a continuum. The fuller one gives each solute 12 explicit outer waters, beyond any that are bound to its centre. The other has no outer waters. The continuum has no hydrogen bonds, and hydrates small or highly charged ions too weakly, so without outer waters a reaction that neutralises charge is often too favourable by many powers of ten.", "structures": "The learned potential OrbMol-v2, with a cheap continuum and corrections from DFT, searched the number of bound waters, the donors, the protons' places, the shape and the conformation. The lowest forms were then relaxed in B3LYP-D4 by PySCF, in C-PCM water with SMD's radii, with def2-SVP on H to F, def2-TZVP on heavier atoms (less the main groups' f functions), and diffuse functions on N, chalcogens and halogens. They were ranked by their free energy in ωB97M-V, the main method, less 8 kJ/mol for each bound water, which is our estimate of its gain from outer waters. The lowest was given outer waters, as were any close second and any likely form with one or two more bound waters, which may last only among outer ones. The lowest of those was then taken, by that method and the potential's vibrations, or by DFT's own where those were in doubt. It's used in every method. The model with no outer waters uses the form from which that cluster was begun, which needn't be its own lowest. Except under its clusters, a species is described below as it is with no outer waters.", "outer_waters": "The learned potential searched about 250 arrangements of the outer waters on that form, and B3LYP-D4 relaxed the whole of the likeliest cluster in which the solute keeps its protons and ligands. Its vibrations are from one-sided differences of DFT's forces, less the potential's estimate of their anharmonic error. A solute X has the chemical potential of X(H₂O)₁₂, less that of (H₂O)₁₂ at a twelfth of the liquid's concentration. One minimum so stands for the liquid's many arrangements. Bound waters may come off as it relaxes, which leaves more than 12 outer ones, and those further ones are subtracted at water's own chemical potential. The solute's conformation isn't searched again among the waters, so it may keep an inner hydrogen bond that they would really open. A free ligand, or an ion with only water's ligands, usually has the mean of two or three independent searches. Any CCSD(T) value with outer waters is ωB97M-V's, plus what CCSD(T) changes in the reaction without them, in which each proton is for this counted as H₃O⁺ less H₂O. There is none if a species has another form among the waters.", "free_energies": "All methods share the terms for nuclear motion: a rigid rotor with B3LYP-D4's unscaled harmonic vibrations, from differences of its forces, with Grimme's free-rotor entropy for modes under about 100 cm⁻¹. Small imaginary wavenumbers, which waters' nearly free turns often give, count as real. The terms include the spin's multiplicity and the symmetry number, which for a complex and its clusters is that of its donors on the nearest ideal polyhedron, halved if it's chiral and its ligand isn't. A linear complex has the whole molecule's, if that is larger. Other forms, conformers and orbital degeneracy aren't counted. Solutes are at 1 mol/L, and water is the pure liquid.", "stand_ins": "So it searched again, with a closed-shell element standing in for the centre, for the forms and outer waters of [Co(C₁₀H₁₃N₂O₈)(H₂O)]⁻, and for the forms and outer waters of [Co(C₁₀H₁₂N₂O₈)(H₂O)]²⁻. DFT relaxed both results with the real element, and the second was taken if it was clearly lower or a new form.", "energies": "Final energies are single points by PySCF, in the def2-TZVPD basis with density fitting, in SMD's continuum of water at 25 °C, with SMD18's radii for Br and I and at least 2 Å for each metal. Elements past Kr have def2's scalar-relativistic core potentials, and there is no other relativity, no spin–orbit coupling and no counterpoise correction. The second continuum is C-PCM, with 1.2 times the van der Waals radii (1.32 Å for H, and at least 2.4 Å for metals) and no surface tensions. The values in a vacuum are on the same structures. There most ions with two or more negative charges don't bind their last electrons, which only the basis holds in. Open shells are unrestricted. Several fillings of the centre's open shell were tried where its levels lie close.", "water": "With outer waters, a water molecule's chemical potential is the step from (H₂O)₁₂ to (H₂O)₁₃, by the means of about 16 searches of each. Without them, it's that of one molecule in the continuum, at 55.34 mol/L.", "protons": "With outer waters, the proton's chemical potential is calculated, as the step from (H₂O)₁₂ to H⁺(H₂O)₁₂. Without them it isn't calculated: its hydration free energy is −1112.5 kJ/mol, which Tissandier and colleagues derived from measurements (as given by Kelly, Cramer and Truhlar, J. Phys. Chem. B 111, 408).", "properties": "Charges, spins and Wiberg's bond orders are of ωB97M-V's orbitals in SMD, in intrinsic atomic orbitals that are built on the free atoms' Hartree–Fock orbitals. The frontier levels are that calculation's too, where the lowest empty one is often a diffuse state, and the dipole is about the centre of mass.", "tests": "Of 464 species that were searched again with twice the starts, 13 came out over 14 kJ/mol lower with outer waters, which is 2.5 powers of ten in a constant, and 13 as much higher. The largest fall was 25 kJ/mol. Of 925 searches of outer waters on ions that had several, 1 ended over 25 kJ/mol above their middle one, or the lower of two. Such a stray is left out, but wouldn't be noticed in a complex with a ligand, which nearly always has only one. In 189 reactions with no outer waters, ωB97M-V/def2-QZVPPD was 2.9 kJ/mol from the main method on average (4.2% of their free energies' mean size). In 189 reactions with no outer waters, ωB97M-V by Psi4 was 0.9 kJ/mol from the main method on average (1.3% of their free energies' mean size).", "runs": "The runs below include those on rival forms, whose warnings needn't apply to the forms that are used."}, "results": [{"model": "with 12 outer waters", "equation": "[Co(C₁₀H₁₃N₂O₈)(H₂O)]⁻ ⇌ [Co(C₁₀H₁₂N₂O₈)(H₂O)]²⁻ + H⁺", "known_error": "Against 183 pKa values of complexes and oxoacids that were measured, or follow from measured constants, ωB97M-V's values with 12 outer waters were 1.6 powers of ten off on average (26% of their mean size), with a mean error of −0.3. The other methods' average misses were: PBE0-D3(BJ) 2.2, r²SCAN-D4 2.6, CCSD(T) 2.1 (on 81). Between like-charged cases that differ only in the ion or the ligand, the 1548 changes were off by 55% of their measured mean size, and 90% of the 1221 of a power of ten or more had the right sign. Within one oxidation state, the 563 changes were off by 80% of their measured mean size, and 85% of the 362 of a power of ten or more had the right sign. The check of ωB97M-V, whose marks were 2 powers of ten, 50% and 85%, was missed. For the 29 with this case's charges, the mean error was +0.0, with a standard deviation of 1.6. For the 8 with this ion, the mean error was −1.2, with a standard deviation of 1.1. For the 13 with this ligand, the mean error was −0.3, with a standard deviation of 1.9.", "scatter": "Independent searches of one solute's outer waters scatter by about 6 kJ/mol, which here is a standard deviation of about 1.4 in the value.", "pKa": {"ωB97M-V": -0.1, "PBE0-D3(BJ)": 1.2, "r²SCAN-D4": -0.8}, "agreement": "The 3 methods differ in sign, and span 2.0. They share the structures and the model of the water, whose errors aren't in that spread."}, {"model": "with no outer waters", "equation": "[Co(C₁₀H₁₃N₂O₈)(H₂O)]⁻ ⇌ [Co(C₁₀H₁₂N₂O₈)(H₂O)]²⁻ + H⁺", "known_error": "Against 184 pKa values of complexes and oxoacids that were measured, or follow from measured constants, ωB97M-V's values with no outer waters were 3.7 powers of ten off on average (61% of their mean size), with a mean error of −1.6. The other methods' average misses were: PBE0-D3(BJ) 3.7, r²SCAN-D4 3.6, LC-ωPBE-D3(BJ) 3.8, CCSD(T) 4.3 (on 98). Between like-charged cases that differ only in the ion or the ligand, the 1583 changes were off by 91% of their measured mean size, and 87% of the 1256 of a power of ten or more had the right sign. Within one oxidation state, the 564 changes were off by 118% of their measured mean size, and 85% of the 363 of a power of ten or more had the right sign. The check of ωB97M-V, whose marks were 2 powers of ten, 50% and 85%, was missed. For the 29 with this case's charges, the mean error was +2.8, with a standard deviation of 2.9. For the 8 with this ion, the mean error was −1.5, with a standard deviation of 2.3. For the 13 with this ligand, the mean error was +0.3, with a standard deviation of 4.3.", "pKa": {"ωB97M-V": 1.5, "PBE0-D3(BJ)": 5.3, "r²SCAN-D4": 2.9, "LC-ωPBE-D3(BJ)": 5.2}, "agreement": "The 4 methods agree in sign, and span 3.8, or 253% of ωB97M-V's value. They share the structures and the model of the water, whose errors aren't in that spread.", "in_another_continuum": {"ωB97M-V in C-PCM": 3.7}}], "free_energy's_parts_kJ_per_mol": {"ωB97M-V energy in a vacuum": 1589.0, "ωB97M-V SMD solvation": -416.3, "the protons' cited hydration": -1112.5, "B3LYP-D4 nuclear motion, with spin and symmetry": -51.4, "total with no outer waters": 8.8, "ωB97M-V change to the model with outer waters": -9.3, "total with 12 outer waters": -0.5}, "species": [{"species": "[Co(C₁₀H₁₃N₂O₈)(H₂O)]⁻", "spin": "quartet", "spins_tried": ["quartet"], "ωB97M-V_⟨S²⟩": 3.755, "coordination_number": 6, "shape": "distorted octahedral", "opposite_each_other": ["H₂O and amine N of C₁₀H₁₃N₂O₈", "amine N of C₁₀H₁₃N₂O₈ and carboxyl O of C₁₀H₁₃N₂O₈", "carboxyl O of C₁₀H₁₃N₂O₈ and carboxyl O of C₁₀H₁₃N₂O₈"], "bonds_to_the_centre": [{"donor": "carboxyl O of C₁₀H₁₃N₂O₈", "B3LYP-D4_lengths_Å": [2.055, 2.093, 2.098], "ωB97M-V_bond_orders": [0.2, 0.17, 0.18]}, {"donor": "amine N of C₁₀H₁₃N₂O₈", "B3LYP-D4_lengths_Å": [2.166, 2.319], "ωB97M-V_bond_orders": [0.17, 0.13]}, {"donor": "H₂O", "B3LYP-D4_lengths_Å": [2.13], "ωB97M-V_bond_orders": [0.16]}], "ωB97M-V_charges_e": {"Co": 1.36, "C₁₀H₁₃N₂O₈": -2.39, "H₂O": 0.03}, "ωB97M-V_spin_on_the_centre": 2.76, "the_ligands'_movable_protons_are_on": {"carboxyl O": 1}, "most_positive_proton": {"on": "O", "ωB97M-V_charge_e": 0.435, "B3LYP-D4_bond_length_Å": 0.977}, "ωB97M-V_levels_eV": {"highest filled": -8.777, "lowest empty": 0.833}, "ωB97M-V_dipole_D": 19.1, "ωB97M-V_SMD_solvation_energy_kJ_per_mol": -373.7, "B3LYP-D4_zero_point_energy_kJ_per_mol": 721.5, "symmetry_number": 0.5, "searched": {"relaxations by the learned potential": 288, "constitutions ranked by DFT": 32, "forms that DFT began to relax": 18}, "other_forms": [{"form": "[Co(C₁₀H₁₃N₂O₈)]⁻", "spin": "quartet", "shape": "octahedral", "donors": {"carboxyl O of C₁₀H₁₃N₂O₈": 4, "amine N of C₁₀H₁₃N₂O₈": 2}, "the_ligands'_movable_protons_are_on": {"carboxyl O": 1}, "free_energy_above_it_with_no_outer_waters_kJ_per_mol": {"ωB97M-V": -8.4, "PBE0-D3(BJ)": -8.4, "r²SCAN-D4": -8.2, "LC-ωPBE-D3(BJ)": -13.5}}], "B3LYP-D4_harmonic_wavenumbers_cm⁻¹": "28 37 46 52 73 81 95 117 124 145 147 160 173 206 211 217 237 242 259 274 304 320 327 349 367 371 386 427 444 461 490 511 528 547 552 568 588 606 642 661 674 724 733 739 744 846 873 911 930 934 935 973 984 990 994 1013 1038 1089 1117 1139 1142 1177 1205 1245 1278 1288 1290 1312 1321 1335 1340 1349 1350 1385 1400 1405 1406 1407 1422 1435 1446 1448 1457 1472 1479 1593 1605 1611 1620 1748 3027 3028 3037 3049 3049 3054 3096 3110 3113 3115 3125 3129 3467 3691 3803", "B3LYP-D4_atoms_Å": "Co 0.000 0.000 0.000; O -2.967 2.227 -3.445; C -2.073 1.481 -2.805; O -0.888 1.499 -3.093; C -2.732 0.680 -1.707; N -1.966 -0.440 -1.148; C -1.646 -1.453 -2.175; C -0.312 -2.175 -1.970; O 0.511 -1.684 -1.134; O -0.096 -3.188 -2.668; C -2.794 -1.022 -0.053; C -2.015 -1.905 0.908; N -0.937 -1.151 1.578; C 0.129 -1.999 2.127; C 1.489 -1.288 2.114; O 1.641 -0.352 1.259; O 2.377 -1.686 2.894; C -1.443 -0.179 2.566; C -1.552 1.261 2.052; O -0.934 1.551 0.972; O -2.201 2.078 2.733; H -2.942 1.405 -0.904; H -3.713 0.344 -2.089; H -2.451 -2.203 -2.257; H -1.564 -0.971 -3.159; H -3.251 -0.190 0.500; H -3.624 -1.607 -0.486; H -1.562 -2.754 0.378; H -2.722 -2.323 1.646; H -0.100 -2.353 3.146; H 0.243 -2.887 1.487; H -2.420 -0.493 2.967; H -0.751 -0.135 3.420; O 1.087 1.304 -1.288; H 1.879 0.880 -1.652; H -2.519 2.789 -4.107; H 0.472 1.416 -2.048", "forms_compared_with_outer_waters": {"about": "Each is from its own search, and as DFT left it. Their free energies are by ωB97M-V and the learned potential's vibrations, and are unsure by about 10 kJ/mol. ", "forms": [{"form": "[Co(C₁₀H₁₃N₂O₈)(H₂O)]⁻", "spin": "quartet", "shape": "octahedral", "donors": {"amine N of C₁₀H₁₃N₂O₈": 2, "carboxyl O of C₁₀H₁₃N₂O₈": 3, "H₂O": 1}, "the_ligands'_movable_protons_are_on": {"carboxyl O": 1}, "free_energy_kJ_per_mol": 0}, {"form": "[Co(C₁₀H₁₃N₂O₈)]⁻", "spin": "quartet", "shape": "octahedral", "donors": {"carboxyl O of C₁₀H₁₃N₂O₈": 4, "amine N of C₁₀H₁₃N₂O₈": 2}, "the_ligands'_movable_protons_are_on": {"carboxyl O": 1}, "free_energy_kJ_per_mol": 1}, {"form": "[Co(C₁₀H₁₃N₂O₈)(H₂O)]⁻", "spin": "quartet", "shape": "pentagonal bipyramidal", "donors": {"carboxyl O of C₁₀H₁₃N₂O₈": 4, "amine N of C₁₀H₁₃N₂O₈": 2, "H₂O": 1}, "the_ligands'_movable_protons_are_on": {"carboxyl O": 1}, "free_energy_kJ_per_mol": 14}]}, "its_clusters_with_outer_waters": [{"hydrogen_bonds_given_to_the_outer_waters": 2, "hydrogen_bonds_taken_from_them": 9, "ωB97M-V_charge_on_them_e": -0.39, "B3LYP-D4_bonds_to_the_centre_Å": {"carboxyl O of C₁₀H₁₃N₂O₈": [2.067, 2.099, 2.13], "amine N of C₁₀H₁₃N₂O₈": [2.162, 2.305], "H₂O": [2.096]}, "ωB97M-V_chemical_potential_less_that_with_no_outer_waters_kJ_per_mol": -34.2}], "the_first_cluster's_B3LYP-D4_atoms_Å": "Co 0.000 0.000 0.000; O -2.669 2.397 -3.282; C -2.013 1.388 -2.757; O -0.931 1.005 -3.190; C -2.749 0.793 -1.577; N -2.101 -0.332 -0.888; C -2.027 -1.528 -1.749; C -0.804 -2.408 -1.509; O 0.133 -1.942 -0.784; O -0.782 -3.526 -2.067; C -2.880 -0.602 0.355; C -2.129 -1.427 1.390; N -0.885 -0.753 1.824; C 0.112 -1.666 2.396; C 1.536 -1.157 2.173; O 1.718 -0.335 1.214; O 2.447 -1.597 2.907; C -1.129 0.411 2.696; C -1.097 1.761 1.982; O -0.685 1.789 0.774; O -1.454 2.764 2.634; H -2.882 1.615 -0.861; H -3.763 0.520 -1.928; H -2.935 -2.147 -1.652; H -1.962 -1.222 -2.801; H -3.159 0.366 0.790; H -3.821 -1.120 0.101; H -1.862 -2.411 0.986; H -2.800 -1.599 2.249; H -0.053 -1.850 3.469; H 0.052 -2.636 1.881; H -2.089 0.317 3.228; H -0.347 0.464 3.468; O 1.144 0.800 -1.563; H 1.894 0.205 -1.858; H -2.069 2.911 -3.936; H 0.505 0.868 -2.309; O 1.453 -5.018 -2.529; H 1.332 -5.875 -2.094; H 0.626 -4.508 -2.329; O -1.539 4.049 -0.608; H -1.236 3.203 -0.204; H -1.469 4.678 0.143; O 2.298 2.577 1.787; H 2.287 2.867 0.850; H 2.044 1.639 1.738; O -1.073 3.857 -4.694; H -0.524 3.356 -5.317; H -0.461 4.126 -3.953; O 3.290 -0.662 -2.172; H 3.783 -0.248 -1.427; H 3.102 -1.573 -1.837; O -1.175 5.343 1.836; H -1.273 4.410 2.161; H -1.926 5.822 2.216; O 0.298 4.640 -2.512; H 1.084 4.189 -2.135; H -0.400 4.474 -1.826; O 4.206 0.360 0.231; H 3.326 0.126 0.618; H 4.260 1.325 0.315; O 2.623 -3.028 -0.938; H 1.718 -2.664 -0.778; H 2.434 -3.809 -1.502; O 5.148 -1.153 2.441; H 5.079 -0.581 1.651; H 4.202 -1.328 2.648; O 2.245 3.225 -1.005; H 3.150 3.223 -1.352; H 1.879 2.334 -1.234; O 1.970 -3.414 4.919; H 2.852 -3.725 5.172; H 2.134 -2.764 4.193"}, {"species": "[Co(C₁₀H₁₂N₂O₈)(H₂O)]²⁻", "spin": "quartet", "spins_tried": ["quartet"], "ωB97M-V_⟨S²⟩": 3.756, "coordination_number": 7, "shape": "capped trigonal prismatic", "opposite_each_other": ["carboxyl O of C₁₀H₁₂N₂O₈ and carboxyl O of C₁₀H₁₂N₂O₈"], "bonds_to_the_centre": [{"donor": "carboxyl O of C₁₀H₁₂N₂O₈", "B3LYP-D4_lengths_Å": [2.129, 2.135, 2.21, 2.26], "ωB97M-V_bond_orders": [0.17, 0.17, 0.14, 0.12]}, {"donor": "amine N of C₁₀H₁₂N₂O₈", "B3LYP-D4_lengths_Å": [2.264, 2.269], "ωB97M-V_bond_orders": [0.16, 0.16]}, {"donor": "H₂O", "B3LYP-D4_lengths_Å": [2.336], "ωB97M-V_bond_orders": [0.1]}], "ωB97M-V_charges_e": {"Co": 1.37, "C₁₀H₁₂N₂O₈": -3.4, "H₂O": 0.03}, "ωB97M-V_spin_on_the_centre": 2.76, "most_positive_proton": {"on": "O", "ωB97M-V_charge_e": 0.418, "B3LYP-D4_bond_length_Å": 0.97}, "ωB97M-V_levels_eV": {"highest filled": -8.765, "lowest empty": 0.927}, "ωB97M-V_dipole_D": 14.61, "ωB97M-V_SMD_solvation_energy_kJ_per_mol": -790.0, "B3LYP-D4_zero_point_energy_kJ_per_mol": 686.0, "symmetry_number": 2, "searched": {"relaxations by the learned potential": 1980, "constitutions ranked by DFT": 113, "forms that DFT began to relax": 30}, "other_forms": [{"form": "[Co(C₁₀H₁₂N₂O₈)]²⁻", "spin": "quartet", "shape": "octahedral", "donors": {"carboxyl O of C₁₀H₁₂N₂O₈": 4, "amine N of C₁₀H₁₂N₂O₈": 2}, "free_energy_above_it_with_no_outer_waters_kJ_per_mol": {"ωB97M-V": -10.0, "PBE0-D3(BJ)": -16.6, "r²SCAN-D4": -9.9, "LC-ωPBE-D3(BJ)": -20.5}}, {"form": "[Co(C₁₀H₁₂N₂O₈)(H₂O)]²⁻", "spin": "quartet", "shape": "octahedral", "donors": {"carboxyl O of C₁₀H₁₂N₂O₈": 3, "amine N of C₁₀H₁₂N₂O₈": 2, "H₂O": 1}, "free_energy_above_it_with_no_outer_waters_kJ_per_mol": {"ωB97M-V": 3.2, "PBE0-D3(BJ)": -4.4, "r²SCAN-D4": -1.4, "LC-ωPBE-D3(BJ)": -3.9}}], "B3LYP-D4_harmonic_wavenumbers_cm⁻¹": "41 43 47 66 71 87 92 103 116 126 152 170 173 184 194 204 209 214 226 255 256 280 294 328 353 375 377 393 442 442 454 485 499 532 542 581 588 590 627 661 714 720 737 740 847 883 934 939 940 942 974 982 992 1004 1022 1043 1073 1128 1134 1147 1204 1268 1272 1274 1282 1298 1306 1348 1351 1354 1360 1386 1415 1417 1421 1423 1428 1447 1450 1455 1457 1463 1474 1568 1597 1601 1605 1617 3020 3028 3032 3033 3047 3048 3100 3103 3105 3107 3109 3116 3721 3824", "B3LYP-D4_atoms_Å": "Co 0.000 0.000 0.000; O 1.752 0.205 1.412; C 2.251 1.369 1.495; O 3.023 1.765 2.397; C 1.830 2.361 0.407; N 1.333 1.661 -0.782; C 2.430 1.031 -1.528; C 2.038 -0.314 -2.140; O 1.056 -0.922 -1.610; O 2.729 -0.759 -3.084; C 0.516 2.521 -1.659; C -0.873 2.729 -1.085; N -1.540 1.441 -0.823; C -2.592 1.581 0.193; C -2.073 1.373 1.616; O -2.739 1.839 2.566; O -1.012 0.684 1.743; C -2.050 0.798 -2.037; C -2.275 -0.700 -1.808; O -1.635 -1.224 -0.846; O -3.042 -1.313 -2.585; H 1.026 2.978 0.836; H 2.669 3.038 0.166; H 2.828 1.701 -2.309; H 3.265 0.813 -0.846; H 1.005 3.498 -1.823; H 0.448 2.029 -2.639; H -1.472 3.354 -1.771; H -0.810 3.273 -0.132; H -3.107 2.553 0.114; H -3.358 0.805 0.041; H -2.980 1.271 -2.397; H -1.305 0.887 -2.842; O 0.268 -2.009 1.160; H 1.076 -1.716 1.615; H 0.554 -2.723 0.569", "forms_compared_with_outer_waters": {"about": "Each is from its own search, and as DFT left it. Their free energies are by ωB97M-V and the learned potential's vibrations, and are unsure by about 10 kJ/mol. ", "forms": [{"form": "[Co(C₁₀H₁₂N₂O₈)(H₂O)]²⁻", "spin": "quartet", "shape": "capped trigonal prismatic", "donors": {"carboxyl O of C₁₀H₁₂N₂O₈": 4, "amine N of C₁₀H₁₂N₂O₈": 2, "H₂O": 1}, "free_energy_kJ_per_mol": 0}, {"form": "[Co(C₁₀H₁₂N₂O₈)]²⁻", "spin": "quartet", "shape": "octahedral", "donors": {"carboxyl O of C₁₀H₁₂N₂O₈": 4, "amine N of C₁₀H₁₂N₂O₈": 2}, "free_energy_kJ_per_mol": 25}]}, "its_clusters_with_outer_waters": [{"hydrogen_bonds_given_to_the_outer_waters": 2, "hydrogen_bonds_taken_from_them": 12, "ωB97M-V_charge_on_them_e": -0.63, "B3LYP-D4_bonds_to_the_centre_Å": {"carboxyl O of C₁₀H₁₂N₂O₈": [2.113, 2.132, 2.271, 2.317], "amine N of C₁₀H₁₂N₂O₈": [2.281, 2.299], "H₂O": [2.213]}, "ωB97M-V_chemical_potential_less_that_with_no_outer_waters_kJ_per_mol": -50.5}], "the_first_cluster's_B3LYP-D4_atoms_Å": "Co 0.000 0.000 0.000; O 2.008 0.093 1.152; C 2.505 1.255 1.159; O 3.218 1.737 2.077; C 2.177 2.150 -0.028; N 1.419 1.437 -1.060; C 2.293 0.605 -1.895; C 1.577 -0.630 -2.432; O 0.578 -1.049 -1.764; O 2.020 -1.194 -3.457; C 0.615 2.362 -1.883; C -0.618 2.821 -1.126; N -1.426 1.665 -0.693; C -2.263 1.995 0.467; C -1.562 1.744 1.797; O -2.006 2.311 2.828; O -0.595 0.925 1.804; C -2.211 1.101 -1.797; C -2.548 -0.362 -1.550; O -2.007 -0.911 -0.547; O -3.306 -0.956 -2.359; H 1.579 2.984 0.363; H 3.108 2.588 -0.428; H 2.733 1.180 -2.726; H 3.128 0.225 -1.288; H 1.214 3.235 -2.195; H 0.322 1.832 -2.800; H -1.213 3.507 -1.755; H -0.327 3.385 -0.230; H -2.630 3.034 0.428; H -3.151 1.345 0.481; H -3.140 1.671 -1.978; H -1.628 1.141 -2.727; O -0.046 -1.913 1.113; H 0.727 -2.112 1.685; H -0.260 -2.733 0.602; O -3.994 0.204 -4.731; H -3.738 -0.208 -3.867; H -3.785 -0.469 -5.395; O 2.181 1.529 4.673; H 2.606 1.541 3.785; H 1.504 0.816 4.601; O -2.198 -2.156 2.983; H -2.391 -1.329 3.474; H -1.421 -1.955 2.420; O 0.180 -0.250 4.161; H -0.652 -0.250 4.668; H -0.076 0.178 3.305; O 0.216 3.480 4.234; H 0.865 2.772 4.455; H -0.528 3.022 3.789; O -1.059 -2.978 -2.791; H -0.426 -2.280 -2.486; H -1.924 -2.529 -2.766; O 2.359 4.426 2.617; H 1.545 4.194 3.114; H 2.751 3.553 2.403; O 4.049 -0.123 -4.941; H 4.290 -0.826 -5.561; H 3.320 -0.510 -4.393; O -0.954 -4.138 -0.239; H -0.981 -3.819 -1.172; H -1.855 -3.933 0.097; O -3.392 -2.975 0.610; H -2.966 -2.241 0.105; H -3.154 -2.747 1.536; O -2.602 0.189 4.537; H -3.399 0.344 5.064; H -2.457 1.013 4.016; O 2.072 -1.911 2.940; H 1.432 -1.536 3.579; H 2.249 -1.136 2.351"}], "run_times": ["a search by a learned potential (OrbMol-v2, with a cheap continuum), with single points and forces by B3LYP-D4 in C-PCM water in PySCF, 3 runs (42 to 46 atoms): 3,939 to 5,305 s each on 16 vCPUs (AMD EPYC, Intel Xeon).", "relaxation of the likeliest forms by B3LYP-D4 in C-PCM water, in PySCF, 5 runs (39 to 40 atoms): 2,163 to 4,808 s each on 32 vCPUs (AMD EPYC, Intel Xeon).", "a search by a learned potential (OrbMol-v2, with a cheap continuum and a closed-shell stand-in for the centre), with single points and forces by B3LYP-D4 in C-PCM water in PySCF, 3 runs (42 to 46 atoms): 4,179 to 4,662 s each on 16 vCPUs (AMD EPYC).", "a search by a learned potential (OrbMol-v2, with a cheap continuum), with single points by B3LYP-D4 in C-PCM water in PySCF (3 atoms): 18 s on 8 vCPUs (AMD EPYC).", "relaxation of the likeliest forms by B3LYP-D4 in C-PCM water, in PySCF (3 atoms): 17 s on 4 vCPUs (AMD EPYC).", "vibrations by B3LYP-D4 in C-PCM water, in PySCF (3 atoms): 5 s on 4 vCPUs (AMD EPYC).", "def2-TZVPD single points in PySCF, in four functionals in SMD water, and in ωB97M-V also in C-PCM and a vacuum (3 atoms): 11 s on 4 vCPUs (AMD EPYC).", "def2-TZVPD single points in PySCF, in four functionals in SMD water, and in ωB97M-V also in C-PCM and a vacuum, 12 runs (33 to 40 atoms): 1,107 to 2,453 s each on 16 vCPUs (AMD EPYC, Intel Xeon).", "vibrations by B3LYP-D4 in C-PCM water, in PySCF, 10 runs (33 to 37 atoms): 1,180 to 2,146 s each on 32 vCPUs (AMD EPYC, Intel Xeon).", "a search for forms with more bound waters by a learned potential (OrbMol-v2, with a cheap continuum), with single points by B3LYP-D4 in C-PCM water in PySCF (37 atoms): 334 s on 16 vCPUs (AMD EPYC).", "a search of outer waters by a learned potential (OrbMol-v2, with a cheap continuum), 5 runs (69 to 73 atoms): 1,154 to 2,251 s each on 32 vCPUs (AMD EPYC, Intel Xeon).", "relaxation with outer waters by B3LYP-D4 in C-PCM water, in PySCF, 10 runs (69 to 73 atoms): 2,832 to 10,085 s each on 32 vCPUs (AMD EPYC, Intel Xeon).", "a search of outer waters by a learned potential (OrbMol-v2, with a cheap continuum), with a closed-shell stand-in for the centre, 5 runs (69 to 73 atoms): 1,840 to 3,084 s each on 32 vCPUs (AMD EPYC).", "def2-TZVPD single points in PySCF, in three functionals in SMD water, 5 runs (69 to 73 atoms): 1,885 to 2,346 s each on 60 vCPUs (AMD EPYC, Intel Xeon).", "vibrations with outer waters by B3LYP-D4 in C-PCM water, in PySCF, 19 runs (72 to 73 atoms): 3,072 to 8,577 s each on 32 vCPUs (AMD EPYC, Intel Xeon).", "a search by a learned potential (OrbMol-v2, with a cheap continuum), with single points by B3LYP-D4 in C-PCM water in PySCF, 2 runs (45 atoms): 2,168 to 2,234 s each on 16 vCPUs (AMD EPYC).", "relaxation of the likeliest forms by B3LYP-D4 in C-PCM water, in PySCF, 2 runs (36 atoms): 741 to 7,682 s each on 16 vCPUs (AMD EPYC).", "a search by a learned potential (OrbMol-v2, with a cheap continuum and a closed-shell stand-in for the centre), with single points by B3LYP-D4 in C-PCM water in PySCF (45 atoms): 2,303 s on 16 vCPUs (Intel Xeon)."]}